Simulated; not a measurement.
{"formula": "Ca2Cu3Ga", "space_group": "P6_3/mmc", "property": "plasma frequency and Fermi velocity", "method": {"name": "r²SCAN", "program": "The DFT code and BoltzTraP2 26.3.1", "known_error": "In our tests on 28 metals, its plasma frequencies missed the measured ones by 13% in the median and were mostly too high, most of all in the magnets Fe and FeSn, at 1.7 and 2.6 times the measured."}, "notes": ["BoltzTraP2 interpolated the bands from 1368 irreducible k-points. The sums over the Fermi surface are at 300 K, without spin–orbit coupling. The plasma frequency is Drude's, unscreened. All electrons are taken to have one mean free path λ, which isn't calculated. Correlations that make electrons heavier are left out."], "structure": {"cell": {"a": 5.362, "c": 8.523}, "sites": [["Ca", "4f", "1/3", "2/3", 0.058], ["Cu", "6h", 0.834, 0.668, 0.25], ["Ga", "2a", 0, 0, 0]], "relaxed_in": "r²SCAN", "starting_structure": "a calculated one from the Alexandria database"}, "values": {"plasma_frequency_eV": 3.64, "rms_fermi_velocity_1e5_m_per_s": 4.4, "resistivity_times_mean_free_path_1e-16_ohm_m2": 19.0, "lowest_plasma_frequency_eV": 3.14, "highest_plasma_frequency_eV": 4.47, "resistivity_times_mean_free_path_along_best_axis_1e-16_ohm_m2": 13.1, "resistivity_times_mean_free_path_along_worst_axis_1e-16_ohm_m2": 24.6}, "ground_state": {"method": "r²SCAN", "program": "dft", "energy_above_hull_meV_per_atom": 38, "magnetic_order": "none"}, "notes_on_the_results": {"notes": ["The plasma frequency is 3.14 eV in the ab plane and 4.47 along c, with a root mean square of 3.64. On their own k-mesh, these sums have 0.46 states per eV and atom at the Fermi level.", "The resistivity times λ is 24.6 × 10⁻¹⁶ Ω m² in the ab plane and 13.1 along c, with a harmonic mean of 19.0."]}, "run_times": {"this_property": ["r²SCAN single point with band energies (12 atoms, 320 k-points, bands at 48 k-points): 21 s on 4 vCPUs (AMD EPYC).", "r²SCAN single point with band energies, 9 runs (12 atoms, 320 k-points): from 12 s (bands at 95 k-points) to 27 s (bands at 320 k-points) on 16 vCPUs (AMD EPYC), summing to 3.3 min.", "BoltzTraP2, band interpolation and Boltzmann transport, 5 runs (12 atoms, 6 bands): from 5 s (48 irreducible k-points) to 22 s (1,368 irreducible k-points) on 4 vCPUs (AMD EPYC), summing to 47 s.", "Together these used 57 vCPU-minutes."]}}